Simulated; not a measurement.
{"formula": "MnIr0.75Ga0.25", "space_group": "P4/mmm", "property": "random alloy", "of": {"alloy": "MnIr1-xGax", "x": 0.25}, "method": {"name": "r²SCAN on a special quasirandom cell of 64 atoms, at 0 K and without the entropy of mixing", "program": "The DFT code, and icet 4.0 for the arrangement", "known_error": "We have no test on such alloys, and in our tests on eight alloys of two metals, the mixing energy missed the measured or fitted one by 17 meV per atom on average, and by 48 in Cu–Au."}, "notes": ["The cell's spins were started in the antiferromagnetic order that was found for MnIr. No other start was tried, so a lower state may exist, and a real alloy's spins may be disordered. The mixing energy is taken from each end member's own lowest state, which for MnGa is antiferromagnetic.", "In our tests on metals, r²SCAN made strong magnets' moments 14% too large on average, and gave moments to many that have no magnetic order, which can also shift a mixing energy.", "The distances are means over each shared site's 12 nearest atoms."], "caution": "Some of these results are doubtful; see the notes after them.", "structure": {"cell": {"a": 2.741, "c": 3.685}, "sites": [["Mn", "1a", 0, 0, 0], [{"Ir": 0.75, "Ga": 0.25}, "1d", 0.5, 0.5, 0.5]], "relaxed_in": "r²SCAN", "starting_structure": "one between the relaxed MnIr and MnGa, both begun in the structure of MnIr, which is a measured one from the Crystallography Open Database"}, "values": {"mixing_energy_meV_per_atom": -46.1, "interaction_parameter_eV_per_shared_site": -0.492, "formation_energy_eV_per_atom": -0.458, "net_spin_moment_μB_per_atom": 0.0, "mean_sizes_of_spin_moments_in_atomic_spheres_μB": {"Mn": 3.61}, "density_g_per_cm3": 12.98, "volume_Å3_per_atom": 13.85, "volume_above_vegards_law_percent": 1.1, "mean_nearest_neighbour_distances_Å": {"Mn–Ir": 2.67, "Mn–Ga": 2.7, "Ir–Ir": 2.76, "Ir–Ga": 2.69, "Ga–Ga": 2.93}}, "ground_state": {"method": "r²SCAN", "program": "dft", "energy_above_hull_meV_per_atom": 0}, "notes_on_the_results": {"notes": ["Those differ slightly, which adds to the error of any difference between the runs, and can by itself fail a check.", "Among measured and predicted phases the hull is of Mn2Ir (Cmcm), MnIr (P4/mmm) and MnIr2Ga4 (R-3m), and lies 35 meV per atom below the end members in this structure, from which the mixing energy is taken. The alloy lies below that hull.", "The mixing energy takes the end members on the cell's own k-points, and would be −46.4 meV per atom with them on their usual meshes. In our tests on small cells of metals, the k-points left errors of up to 4 meV per atom in the mixing energy.", "The structure is the supercell's average, in MnIr's symmetry, and the atoms lie up to 0.14 Å from its sites. A learned potential took the relaxation's first steps, and DFT finished it.", "The formation energy is relative to antiferromagnetic δ-Mn (lower in r²SCAN than its usual form), α-Ga and fcc Ir."]}, "run_times": {"this_property": ["r²SCAN single point, 23 runs (spin-polarised): from 5 s (2 atoms, 360 k-points) to 12 s (4 atoms, 1,458 k-points, light settings) on 4 vCPUs, summing to 3.2 min.", "r²SCAN single point (8 atoms, 800 k-points, spin-polarised, light settings): 12 s on 16 vCPUs (AMD EPYC).", "r²SCAN relaxation, 7 runs (spin-polarised): from 9 s (2 atoms, 3,168 k-points, 5 steps) to 25 s (2 atoms, 7,260 k-points, 4 steps) on 4 vCPUs, summing to 1.8 min.", "r²SCAN relaxation, 6 runs (spin-polarised): from 12 s (8 atoms, 375 k-points, 2 steps) to 22 s (8 atoms, 375 k-points, 7 steps) on 16 vCPUs (AMD EPYC), summing to 92 s.", "r²SCAN single point, 2 runs (spin-polarised, light settings): 8 s (2 atoms, 2,560 k-points) and 25 s (4 atoms, 1,944 k-points) on 4 vCPUs (AMD EPYC).", "r²SCAN single point with band energies (4 atoms, 3,744 k-points, bands at 354 k-points, spin-polarised): 6 s on 16 vCPUs (AMD EPYC).", "r²SCAN single point with density of states (4 atoms, 2,662 k-points, spin-polarised): 16 s on 4 vCPUs (AMD EPYC).", "r²SCAN+SOC single point with density of states (4 atoms, 2,662 k-points): 66 s on 16 vCPUs (AMD EPYC).", "The learned potential PET-OMat, first guess at the structure, which DFT may not use (2 atoms): 8 s on 4 vCPUs (AMD EPYC).", "r²SCAN single point, 20 runs: from 4 s (2 atoms, 392 k-points, spin-polarised) to 15 s (4 atoms, 2,000 k-points, spin-polarised) on 4 vCPUs, summing to 2.9 min.", "r²SCAN single point, 3 runs (spin-polarised): from 5 s (8 atoms, 686 k-points, light settings) to 8.9 min (64 atoms, 5×5×5 k-mesh) on 16 vCPUs, summing to 9.1 min.", "r²SCAN relaxation, 6 runs (spin-polarised): from 9 s (2 atoms, 1,280 k-points, 4 steps) to 21 s (2 atoms, 3,240 k-points, 5 steps) on 4 vCPUs (AMD EPYC), summing to 93 s.", "r²SCAN relaxation, 3 runs (spin-polarised): from 11 s (2 atoms, 7,776 k-points, 5 steps) to 7.4 min (64 atoms, 48 k-points, 6 steps) on 16 vCPUs, summing to 7.8 min.", "r²SCAN single point with band energies (4 atoms, 3,888 k-points, bands at 333 k-points, spin-polarised): 10 s on 16 vCPUs (AMD EPYC).", "The learned potential PET-OMat, relaxations of the shaken end members, with the choice of their supercell (64 atoms): 13 s on 4 vCPUs (AMD EPYC).", "icet and the learned potential PET-OMat, search for a special quasirandom structure, and its relaxation to start DFT from (64 atoms): 19 s on 4 vCPUs (AMD EPYC).", "Together these used 6.1 vCPU-hours.", "Of these, the runs added for a random alloy's supercell (methods run: r²SCAN, a learned potential) used 5.7 vCPU-hours.", "A calculation may also rest on runs that weren't added for it.", "Its runs, timed or not, include those on its pure end members."]}}